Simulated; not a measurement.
{"formula": "Ti3SnO8", "space_group": "Immm", "property": "a calculation that gave no result", "of": {"calculation": "a search for hops corrected by DFT", "settings": {"ion": "O", "by": "vacancy", "directions": 1}}, "method": {"name": "a search for hops corrected by DFT, for the crystal as relaxed in r²SCAN", "program": "UPET 0.3.1, and the DFT code"}, "notes": ["The remaining notes are on the crystal's structure and ground state.", "Another structure of this formula, one from Alexandria in space group P2, lies 14 meV per atom below the crystal.", "The gap in r²SCAN is typically 20 to 30% too narrow, by our tests."], "structure": {"cell": {"a": 6.032, "b": 6.565, "c": 6.568}, "sites": [["Ti", "2a", 0, 0, 0], ["Ti", "4f", 0.2513, 0.5, 0], ["Sn", "2b", 0, 0.5, 0.5], ["O", "4i", 0, 0, 0.3072], ["O", "4j", 0.5, 0, 0.3105], ["O", "8n", 0.2384, 0.1997, 0]], "relaxed_in": "r²SCAN", "starting_structure": "an ordered model of a disordered alloy, made by putting other elements into a structure from the Materials Project or the Crystallography Open Database and relaxing it with the learned potential PET-OMat"}, "ground_state": {"method": "r²SCAN", "program": "dft", "energy_above_hull_meV_per_atom": 37, "magnetic_order": "none"}, "notes_on_the_results": {"notes": ["No barrier is given for O by vacancies, since one candidate hop's saddle wasn't reached or wasn't sought, and the learned potential's rough energy halfway along it leaves open that this hop gives a lower path. The search ran in the learned potential PET-MAD, in a supercell of 48 atoms that repeats every 8.9 Å, with the crystal's lattice held. The vacancy is made by removing O²⁻, against a uniform background charge. As the potential relaxes it in this supercell, without DFT, the vacancy is lowest at O2. It is 0.06 eV higher at O1 and 0.34 eV higher at O3. In r²SCAN, O1 is the lowest, and O2 is 0.23 eV higher and O3 is 0.64 eV higher. As DFT relaxed O2, an atom moved 0.9 Å, so its energy may be another form's. As DFT relaxed O3, an atom moved 1.0 Å, so its energy may be another form's. Energies are counted from the vacancy's lowest form, and the potential's values, in the same supercell, are in brackets. Those come from structures that the potential relaxed and DFT didn't. The vacancy's hops calculated in r²SCAN are one from O1 to O1, of 2.53 Å along c, with its saddle at 0.78 eV (0.97); one from O1 to O3, of 2.80 Å, at 1.29 eV (1.42). The potential's own energies, on structures that it relaxed and DFT didn't, give 1.42 eV in this supercell. Taken as they stand, DFT's give a path along c at 1.29 eV. That figure fails a check, so it may be far off, and doesn't count as a value. The potential's own figures are also in doubt, since the vacancy's forms shift against each other by 2.06 eV between supercells of 48 and 288 atoms. Within one search, any second potential only recalculates the energies, with no atom moved, and its figures aren't given here."]}, "run_times": {"this_calculation": ["The learned potential PET-MAD, relaxations and nudged elastic bands for a vacancy's hops (47 atoms, at least 8 paths, minima and saddles relaxed again with 287 atoms): 14 min on 16 vCPUs (Intel Xeon).", "The learned potential PET-MAD, finite-difference Hessian to precondition DFT's steps, 5 runs (47 atoms): 50 to 53 s each on 4 vCPUs (AMD EPYC), summing to 4.3 min.", "r²SCAN single point, 28 runs (47 atoms, 1 k-point, charged cell): 8 to 13 s each on 4 vCPUs (AMD EPYC), summing to 4.8 min.", "Together these used 4.4 vCPU-hours."]}}